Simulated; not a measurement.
{"formula": "SrCa5Pd6", "space_group": "Immm", "property": "orbital make-up of the electronic states", "method": {"name": "r²SCAN, with Löwdin's projections of the states", "program": "our DFT code", "known_error": "In our tests on 61 crystals, our DFT code and VASP agreed within 0.05 eV on a centre and 1 point on a share nine times in ten, but another choice of orbitals often changes a share by 10 to 60% of itself, and typically moves a centre by 0.1 eV, or by 0.3 for an early metal's d and 0.7 for a metal's p."}, "notes": ["Our DFT code projects the states on free atoms' orbitals, made orthogonal by Löwdin's method, and our own script averages over energy, so counts and shares are approximate.", "A shell's centre is the mean energy of the middle 80% of its filled states, over all its element's atoms, and its marks are the means around their 10% and 90% points. Its count includes its share of the bonds, so a formally empty shell has one too.", "Energies are from the Fermi level, and states are counted down to −12 eV. A shell may have gaps between its marks, so its centre is a mean and needn't be a level. Weight in a distant band can pull a mark far out, and the centre too.", "Densities of states are of both spins, and are converged to about 5%, except beside narrow peaks and in dips. Those at the Fermi level are averaged over about 0.1 eV, so beside a steep edge they take in its tail.", "The rest of the states lies in shells that aren't named, such as most elements' outer s, or in no orbital, as between the atoms. Most metals' empty p shells aren't projected on, so their neighbours' counts and shares take in part of that weight.", "The empty d shells of Sr and Ca are projected on for the shares, and not for the counts.", "The d shells of Sr and Ca are wide enough to take in part of the neighbours' states, so their weight at the Fermi level can be too high."], "values": {"filled_shells": {"Pd 4d": {"electrons_per_atom": 9.7, "centre_eV": -2.58, "lower_mark_eV": -3.2, "upper_mark_eV": -1.9}}, "states_at_the_fermi_level_per_eV_per_atom": 0.35, "mean_states_per_eV_per_atom_in_ranges_from_the_fermi_level": {"−1.5 to 0 eV": 0.39, "−0.3 to 0 eV": 0.4, "0 to 0.3 eV": 0.28, "0 to 1.5 eV": 0.43}, "shares_at_the_fermi_level_percent": {"Ca 3d": 33, "Pd 4d": 21, "Sr 4d": 10, "the rest": 37}, "states_at_the_fermi_level_per_eV_per_atom_of_its_element": {"Sr 4d": 0.4, "Ca 3d": 0.28, "Pd 4d": 0.15}}, "structure": {"cell": {"a": 5.026, "b": 7.028, "c": 15.063}, "sites": [["Sr", "2a", 0, 0, 0], ["Ca", "2d", 0.5, 0, 0.5], ["Ca", "4i", 0, 0, 0.3311], ["Ca", "4j", 0.5, 0, 0.1652], ["Pd", "4h", 0, 0.2299, 0.5], ["Pd", "8l", 0, 0.2601, 0.1714]], "relaxed_in": "r²SCAN", "starting_structure": "a calculated one from the Alexandria database"}, "ground_state": {"method": "r²SCAN", "program": "our DFT code", "energy_above_hull_meV_per_atom": 30, "magnetic_order": "none"}, "notes_on_the_results": {"notes": ["Within 1.5 eV of the Fermi level the density of states, per eV and atom and averaged over about 0.1 eV, is highest (0.63) at the upper end of that range. Within 1.5 eV of the Fermi level it is lowest (0.22) at +0.35 eV."]}, "run_times": {"this_property": ["Our DFT code, r²SCAN single point with density of states, 2 runs (12 atoms, 8×8×8 k-mesh, 14×14×14 k-mesh for the density of states): 68 to 79 s each on 16 vCPUs (AMD EPYC).", "Of these, the runs added for the analysis of the shells (methods run: r²SCAN) used 21 vCPU-minutes.", "Of these, the runs added for the analysis of the Fermi level (methods run: r²SCAN) used 18 vCPU-minutes.", "A calculation may also rest on runs that weren't added for it."]}}